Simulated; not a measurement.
{"formula": "BiTi8O7", "space_group": "Cmmm", "property": "Raman spectrum", "method": {"name": "harmonic modes at Γ, from force constants by displacements in r²SCAN", "program": "The DFT code, with our own scripts for the modes and their symmetries", "known_error": "In our tests on 8 metals, half of 23 measured Raman lines were met within 2.1%, but three were 13 to 15% off."}, "notes": ["Only a few kinds of bond are examined in naming a mode's motion, so it may also stretch others.", "The lines' areas aren't calculated.", "Scattering by magnons is left out.", "The k-points can move a metal's low modes far: in our tests a denser mesh raised one by half in one metal, and made a large imaginary one real in another.", "Wavevectors q are in the reciprocal axes of the conventional cell.", "The vibrations are calculated without spin–orbit coupling, which can shift them with such heavy atoms.", "The remaining notes are on the crystal's structure and ground state.", "Without a U, r²SCAN can turn an insulating oxide or halide with moments into a metal."], "caution": "Some of these results are doubtful; see the notes after them.", "structure": {"cell": {"a": 7.791, "b": 16.871, "c": 3.021}, "sites": [["Bi", "2a", 0, 0, 0], ["Ti", "4h", 0.328, 0, 0.5], ["Ti", "4j", 0, 0.2957, 0.5], ["Ti", "8p", 0.184, 0.1713, 0], ["O", "2b", 0.5, 0, 0], ["O", "4j", 0, 0.1778, 0.5], ["O", "8q", 0.1777, 0.3795, 0.5]], "relaxed_in": "r²SCAN", "starting_structure": "a calculated one from the Materials Project"}, "values": {"lines_allowed_by_symmetry": 21, "strongest_line_cm-1": null, "strongest_line_percent_of_area": null, "strongest_line_efficiency_1e-9_per_cm_per_sr": null, "total_efficiency_1e-9_per_cm_per_sr": null, "lines": [{"frequency_cm-1": 146, "symmetry": "B1g", "kinetic_energy_and_motion": "Ti 87%"}, {"frequency_cm-1": 157, "symmetry": "B3g", "kinetic_energy_and_motion": "Ti 73%, O 27%"}, {"frequency_cm-1": 170, "symmetry": "Ag", "kinetic_energy_and_motion": "Ti 77%, O 23%"}, {"frequency_cm-1": 183, "symmetry": "B1g", "kinetic_energy_and_motion": "Ti 82%, O 18%"}, {"frequency_cm-1": 185, "symmetry": "B2g", "kinetic_energy_and_motion": "Ti 98%"}, {"frequency_cm-1": 203, "symmetry": "B2g", "kinetic_energy_and_motion": "Ti 78%, O 22%"}, {"frequency_cm-1": 219, "symmetry": "B3g", "kinetic_energy_and_motion": "Ti 98%"}, {"frequency_cm-1": 251, "symmetry": "Ag", "kinetic_energy_and_motion": "Ti 99%"}, {"frequency_cm-1": 266, "symmetry": "Ag", "kinetic_energy_and_motion": "Ti 95%"}, {"frequency_cm-1": 272, "symmetry": "B1g", "kinetic_energy_and_motion": "Ti 93%"}, {"frequency_cm-1": 313, "symmetry": "Ag", "kinetic_energy_and_motion": "Ti 77%, O 23%"}, {"frequency_cm-1": 332, "symmetry": "B1g", "kinetic_energy_and_motion": "Ti 89%"}, {"frequency_cm-1": 388, "symmetry": "B3g", "kinetic_energy_and_motion": "O 87%; stretches Ti–O"}, {"frequency_cm-1": 391, "symmetry": "B2g", "kinetic_energy_and_motion": "O 76%, Ti 24%; stretches Ti–O"}, {"frequency_cm-1": 431, "symmetry": "B1g", "kinetic_energy_and_motion": "O 76%, Ti 24%; stretches Ti–O"}, {"frequency_cm-1": 456, "symmetry": "Ag", "kinetic_energy_and_motion": "O 82%, Ti 18%; stretches Ti–O"}, {"frequency_cm-1": 507, "symmetry": "B3g", "kinetic_energy_and_motion": "O 84%, Ti 16%; stretches Ti–O"}, {"frequency_cm-1": 512, "symmetry": "B1g", "kinetic_energy_and_motion": "O 84%, Ti 16%; stretches Ti–O"}, {"frequency_cm-1": 517, "symmetry": "Ag", "kinetic_energy_and_motion": "O 94%; stretches Ti–O"}, {"frequency_cm-1": 564, "symmetry": "Ag", "kinetic_energy_and_motion": "O 73%, Ti 27%; stretches Ti–O"}, {"frequency_cm-1": 564, "symmetry": "B1g", "kinetic_energy_and_motion": "O 92%; stretches Ti–O"}], "optical_modes_by_where_symmetry_allows_them": {"Raman": "7Ag + 7B1g + 3B2g + 4B3g", "infrared": "6B1u + 8B2u + 8B3u", "neither Raman nor infrared": "2Au"}}, "ground_state": {"method": "r²SCAN", "program": "dft", "energy_above_hull_meV_per_atom": 28, "magnetic_order": "ferromagnetic", "kind_of_order_is_decided_in_this_method": false}, "notes_on_the_results": {"notes": ["In r²SCAN the crystal has no gap, so any laser would be in resonance.", "Its harmonic spectrum, by frozen waves, has a mode of 12i cm⁻¹ at q = (1, 0, 1/2), so the crystal may distort at 0 K, and all of this is for the undistorted structure. r²SCAN can invent an imaginary mode in a magnetic metal: in our test it gave a stable ferromagnet (hcp Co) a large one, in two programs.", "The remaining notes are on the crystal's structure and ground state.", "The magnetic order is undecided, since the lowest states are too close to rank with confidence. DFT often gives a metal weak moments that the real one lacks, so this one's may not be real."]}, "run_times": {"this_property": ["r²SCAN finite-difference Γ-point phonons with their ground state (16 atoms, 432 k-points, spin-polarised): 20 min on 16 vCPUs (AMD EPYC)."]}}